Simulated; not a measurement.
{"formula": "Ti2Ni9Ga", "space_group": "P4/mmm", "property": "relaxed structure and formation energy", "method": {"name": "r²SCAN", "program": "dft", "known_error": "On magnetic metals in our tests, it missed measured formation enthalpies by 0.08 eV per atom and volumes by 2% on average. Its competing phases and elements may have used any of our builds. Put on one zero, their energies agreed within 0.13 meV per atom in nine of ten, but about one magnetic run in fifty ended in another state."}, "notes": ["A learned potential took the relaxation's first steps, and DFT finished it. No distortion of lower symmetry was looked for, except any that an order of spins or orbitals brings, so the crystal may be unstable against one.", "The hull is built from a list of measured and predicted phases of these elements, in the same method. Most of those were relaxed by a learned potential and then loosely by DFT, which in a few left the potential's cell as it was.", "In our tests the cohesive energies of 22 transition metals missed by 0.4 eV per atom on average, and a compound carries its elements' errors in proportion.", "The states at the Fermi level are averaged over about 0.1 eV.", "A label such as Ni1 counts that element's sites, in the structure's order.", "The formation energy is relative to ω-Ti (lower in r²SCAN than its usual form), ferromagnetic fcc Ni and α-Ga.", "Our list of phases has no other structure of this formula, so none was compared."], "caution": "Some of these results are doubtful; see the notes after them.", "structure": {"cell": {"a": 3.565, "c": 10.634}, "sites": [["Ti", "2g", 0, 0, 0.33], ["Ni", "1c", 0.5, 0.5, 0], ["Ni", "2e", 0, 0.5, 0.5], ["Ni", "2h", 0.5, 0.5, 0.332], ["Ni", "4i", 0, 0.5, 0.1649], ["Ga", "1a", 0, 0, 0]], "relaxed_in": "r²SCAN", "before_relaxation": {"source": "a calculated one from the Alexandria database", "space_group": "P4/mmm", "cell": {"a": 3.601, "c": 10.773}, "sites": [["Ti", "2g", 0, 0, 0.3302], ["Ni", "1c", 0.5, 0.5, 0], ["Ni", "2e", 0, 0.5, 0.5], ["Ni", "2h", 0.5, 0.5, 0.3323], ["Ni", "4i", 0, 0.5, 0.1659], ["Ga", "1a", 0, 0, 0]]}}, "values": {"formation_energy_eV_per_atom": -0.41, "energy_above_hull_meV_per_atom": 1, "cohesive_energy_eV_per_atom": 4.92, "band_gap_eV": 0.0, "states_at_fermi_level_per_eV_per_atom": 0.45, "unenhanced_sommerfeld_coefficient_mJ_per_K2_per_mol_of_atoms": 1.06, "density_g_per_cm3": 8.52, "volume_Å3_per_atom": 11.26, "magnetic_order": "ferromagnetic", "kind_of_order_is_decided_in_this_method": false, "net_moment_μB_per_formula_unit": 0.54, "dimensions_of_bonding": 3, "is_polar": false, "nearest_neighbours_Å": {"Ni–Ga": 2.5, "Ni–Ni": 2.5, "Ti–Ni": 2.5}, "neighbours": {"Ti": "12 Ni (4 at 2.50, 4 at 2.52 and 4 at 2.54 Å) [cuboctahedron]", "Ni1": "8 Ni at 2.50 Å and 4 Ga at 2.52 Å [cuboctahedron]", "Ni2": "8 Ni at 2.52 Å and 4 Ti at 2.54 Å [cuboctahedron]", "Ni3": "8 Ni at 2.52 Å and 4 Ti at 2.52 Å [cuboctahedron]", "Ni4": "8 Ni (2 at 2.50 and 6 at 2.52 Å), 2 Ga at 2.50 Å and 2 Ti at 2.50 Å [cuboctahedron]", "Ga": "12 Ni (8 at 2.50 and 4 at 2.52 Å) [cuboctahedron]"}, "shortest_distances_of_other_pairs_Å": {"Ti–Ga": 3.51, "Ti–Ti": 3.56, "Ga–Ga": 3.56}, "lowest_mixture_of_other_formulas": [{"formula": "TiNi6Ga", "space_group": "P4/mmm", "share_of_atoms": 0.667, "formation_energy_eV_per_atom": -0.383, "structure_is_from": "the Materials Project"}, {"formula": "TiNi3", "space_group": "P6_3/mmc", "share_of_atoms": 0.333, "formation_energy_eV_per_atom": -0.465, "structure_is_from": "the Materials Project"}], "energy_above_that_mixture_meV_per_atom": 1}, "notes_on_the_results": {"notes": ["The relaxed crystal is itself among the listed phases, one from Alexandria.", "The magnetic order is undecided, since the lowest states are too close to rank with confidence. DFT often gives a metal weak moments that the real one lacks, so this one's may not be real."]}, "run_times": {"relaxation_and_ground_state": ["The learned potential PET-OMat, first guess at the structure, which DFT may not use (12 atoms): 9 s on 4 vCPUs (AMD EPYC).", "r²SCAN single point, 3 runs (12 atoms): from 9 s (256 k-points, light settings) to 19 s (256 k-points, spin-polarised, light settings) on 4 vCPUs (AMD EPYC), summing to 44 s.", "r²SCAN single point, 10 runs (spin-polarised): from 13 s (12 atoms, 726 k-points) to 1.9 min (48 atoms, 64 k-points, light settings) on 16 vCPUs (AMD EPYC), summing to 6.4 min.", "r²SCAN relaxation (12 atoms, 288 k-points, spin-polarised, 5 steps): 10 s on 16 vCPUs (AMD EPYC).", "r²SCAN single point with band energies (12 atoms, 784 k-points, bands at 164 k-points, spin-polarised): 27 s on 16 vCPUs (AMD EPYC).", "Together these used 1.9 vCPU-hours."]}}